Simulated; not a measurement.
{"formula": "CaBi2PdO6", "space_group": "R3", "property": "orbital make-up of the electronic states", "method": {"name": "r²SCAN, with Löwdin's projections of the states", "program": "our DFT code", "known_error": "In our tests on 61 crystals, our DFT code and VASP agreed within 0.05 eV on a centre and 1 point on a share nine times in ten, but another choice of orbitals often changes a share by 10 to 60% of itself, and typically moves a centre by 0.1 eV, or by 0.3 for an early metal's d and 0.7 for a metal's p."}, "notes": ["Our DFT code projects the states on free atoms' orbitals, made orthogonal by Löwdin's method, and our own script averages over energy, so counts and shares are approximate.", "A shell's centre is the mean energy of the middle 80% of its filled states, over all its element's atoms, and its marks are the means around their 10% and 90% points. Its count includes its share of the bonds, so a formally empty shell has one too.", "What a shell has below the lowest energy that is counted, as in the 2s bands of N, O and F, is left out, so its count can be short.", "Energies are from the valence-band top, and states are counted down to −12 eV, or −17 for Bi 6s. A shell may have gaps between its marks, so its centre is a mean and needn't be a level. Weight in a distant band can pull a mark far out, and the centre too.", "The shares of the highest filled and the lowest empty state are means over any states that are degenerate with them. Those within 0.3 eV can differ, since a flatter band nearby can outweigh that state.", "The rest of the states lies in shells that aren't named, such as most elements' outer s, or in no orbital, as between the atoms. Most metals' empty p shells aren't projected on, so their neighbours' counts and shares take in part of that weight.", "The empty d shell of Ca is projected on for the shares, and not for the counts.", "The d shell of Ca is wide enough to take in part of the neighbours' states, so its weight in the filled states can be too high.", "These states are calculated without spin–orbit coupling, which would split Bi 6p.", "The remaining notes are on the crystal's structure and ground state.", "In our tests on compounds of Rh, Ir, Pd, Pt or Au with oxygen or a halogen, the gap in r²SCAN was typically 30 to 50% narrower than HSE06's, which may itself be too wide."], "values": {"filled_shells": {"Bi 6s": {"electrons_per_atom": 1.8, "centre_eV": -8.92, "lower_mark_eV": -10.3, "upper_mark_eV": -1.7}, "Bi 6p": {"electrons_per_atom": 1.4, "centre_eV": -3.7, "lower_mark_eV": -5.8, "upper_mark_eV": -1.5}, "Pd 4d": {"electrons_per_atom": 7.8, "centre_eV": -4.01, "lower_mark_eV": -5.9, "upper_mark_eV": -1.0}, "O 2p": {"electrons_per_atom": 5.0, "centre_eV": -2.93, "lower_mark_eV": -5.6, "upper_mark_eV": -0.9}}, "shares_within_0.3_eV_of_the_valence_band_top_percent": {"O 2p": 65, "Pd 4d": 18, "Bi 6s": 10, "Bi 6p": 4, "Ca 3d": 1, "the rest": 3}, "shares_within_0.3_eV_of_the_conduction_band_bottom_percent": {"Pd 4d": 39, "O 2p": 37, "Bi 6p": 10, "Ca 3d": 2, "Bi 6s": 1, "the rest": 12}, "shares_of_the_highest_filled_state_percent": {"O 2p": 71, "Pd 4d": 15, "Bi 6s": 9, "Bi 6p": 3, "the rest": 3}, "shares_of_the_lowest_empty_state_percent": {"Pd 4d": 38, "O 2p": 32, "Bi 6p": 14, "Ca 3d": 1, "the rest": 15}}, "structure": {"cell": {"a": 5.8, "c": 14.47}, "sites": [["Ca", "3a", 0, 0, 0], ["Bi", "3a", 0, 0, 0.2189], ["Bi", "3a", 0, 0, 0.7254], ["Pd", "3a", 0, 0, 0.5151], ["O", "9b", 0.0062, 0.4121, 0.7779], ["O", "9b", 0.0457, 0.7636, 0.602]], "relaxed_in": "r²SCAN", "starting_structure": "a calculated one from the Alexandria database"}, "ground_state": {"method": "r²SCAN", "program": "our DFT code", "energy_above_hull_meV_per_atom": 58, "magnetic_order": "none"}, "run_times": {"this_property": ["Our DFT code, r²SCAN single point with density of states, 2 runs (10 atoms, 6×6×6 k-mesh, 12×12×12 k-mesh for the density of states): 27 to 32 s each on 16 vCPUs (AMD EPYC).", "Of these, the runs added for the analysis of the shells (methods run: r²SCAN) used 7.2 vCPU-minutes.", "Of these, the runs added for the analysis of the band edges (methods run: r²SCAN) used 8.5 vCPU-minutes.", "A calculation may also rest on runs that weren't added for it."]}}